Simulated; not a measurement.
{"formula": "Pt12In3Ga", "space_group": "P4/mmm", "property": "relaxed structure and formation energy", "method": {"name": "r²SCAN", "program": "our DFT code", "known_error": "On alloys and other crystals with few anions or none in our tests, it missed measured formation enthalpies by 0.05 eV per atom and volumes by 1.5% on average. Its competing phases and elements may have used any of our builds. Put on one zero, their energies agreed within 0.13 meV per atom in nine of ten, but about one magnetic run in fifty ended in another state."}, "notes": ["A learned potential took the relaxation's first steps, and DFT finished it. No distortion of lower symmetry was looked for, except any that an order of spins or orbitals brings, so the crystal may be unstable against one.", "The values with spin–orbit coupling rest on a further run, with no atom moved. All the others leave it out. In our tests on six compounds, our DFT code and VASP differed by 0.01 eV per atom on average in the coupling's effect on the formation energy.", "The hull is built from a list of measured and predicted phases of these elements, in the same method. Most of those were relaxed by a learned potential and then loosely by DFT, which in a few left the potential's cell as it was.", "In our tests the cohesive energies of 22 transition metals missed by 0.4 eV per atom on average, and a compound carries its elements' errors in proportion.", "The states at the Fermi level are averaged over about 0.1 eV.", "A label such as Pt1 counts that element's sites, in the structure's order.", "The formation energy is relative to fcc Pt, tetragonal In and α-Ga.", "Our list of phases has no other structure of this formula, so none was compared."], "values": {"formation_energy_eV_per_atom": -0.437, "energy_above_hull_meV_per_atom": 8, "cohesive_energy_eV_per_atom": 5.32, "band_gap_eV": 0.0, "states_at_fermi_level_per_eV_per_atom": 0.76, "unenhanced_sommerfeld_coefficient_mJ_per_K2_per_mol_of_atoms": 1.8, "density_g_per_cm3": 18.02, "volume_Å3_per_atom": 15.86, "magnetic_order": "none", "formation_energy_with_spin_orbit_eV_per_atom": -0.406, "band_gap_with_spin_orbit_eV": 0.0, "states_at_fermi_level_with_spin_orbit_per_eV_per_atom": 0.7, "dimensions_of_bonding": 3, "is_polar": false, "nearest_neighbours_Å": {"Pt–Ga": 2.74, "Pt–Pt": 2.74, "Pt–In": 2.82}, "neighbours": {"Pt1, Pt3 and Pt4": "4 In at 2.82 to 2.84 Å and 8 Pt at 2.82 to 2.85 Å [cuboctahedron]", "Pt2": "8 Pt at 2.74 Å and 4 Ga at 2.82 Å [cuboctahedron]", "Pt5": "8 Pt (2 at 2.74, 4 at 2.82 and 2 at 2.85 Å), 2 Ga at 2.74 Å and 2 In at 2.86 Å [cuboctahedron]", "In1 and In2": "12 Pt at 2.82 to 2.86 Å [cuboctahedron]", "Ga": "12 Pt (8 at 2.74 and 4 at 2.82 Å) [cuboctahedron]"}, "shortest_distances_of_other_pairs_Å": {"In–Ga": 3.93, "In–In": 3.99, "Ga–Ga": 3.99}, "lowest_mixture_of_other_formulas": [{"formula": "Pt3In", "space_group": "Pm-3m", "share_of_atoms": 0.75, "formation_energy_eV_per_atom": -0.433, "structure_is_from": "the Materials Project"}, {"formula": "Pt3Ga", "space_group": "P4/mbm", "share_of_atoms": 0.25, "formation_energy_eV_per_atom": -0.48, "structure_is_from": "the Materials Project"}], "energy_above_that_mixture_meV_per_atom": 8}, "structure": {"cell": {"a": 3.99, "c": 15.942}, "sites": [["Pt", "1a", 0, 0, 0], ["Pt", "1b", 0, 0, 0.5], ["Pt", "2g", 0, 0, 0.2543], ["Pt", "4i", 0, 0.5, 0.1269], ["Pt", "4i", 0, 0.5, 0.3818], ["In", "1c", 0.5, 0.5, 0], ["In", "2h", 0.5, 0.5, 0.2536], ["Ga", "1d", 0.5, 0.5, 0.5]], "relaxed_in": "r²SCAN", "before_relaxation": {"source": "a calculated one from the Alexandria database", "space_group": "P4/mmm", "cell": {"a": 4.03, "c": 16.055}, "sites": [["Pt", "1a", 0, 0, 0], ["Pt", "1b", 0, 0, 0.5], ["Pt", "2g", 0, 0, 0.2542], ["Pt", "4i", 0, 0.5, 0.1268], ["Pt", "4i", 0, 0.5, 0.3817], ["In", "1c", 0.5, 0.5, 0], ["In", "2h", 0.5, 0.5, 0.2535], ["Ga", "1d", 0.5, 0.5, 0.5]]}}, "notes_on_the_results": {"notes": ["The relaxed crystal is itself among the listed phases, one from Alexandria.", "No lower state came from starting with parallel or opposed spins."]}, "run_times": {"relaxation_and_ground_state": ["The learned potential PET-MAD, first guess at the structure, which DFT may not use (16 atoms): 13 s on 4 vCPUs (Intel Xeon).", "Our DFT code, r²SCAN single point, 2 runs (16 atoms): 23 s (243 k-points, light settings) and 36 s (32 k-points, spin-polarised) on 4 vCPUs (Intel Xeon).", "Our DFT code, r²SCAN single point, 13 runs (16 atoms): from 12 s to 30 s (both of those: 243 k-points, spin-polarised, light settings) on 16 vCPUs, summing to 4.4 min.", "Our DFT code, r²SCAN relaxation (16 atoms, 196 k-points, 5 steps): 21 s on 16 vCPUs (Intel Xeon).", "Our DFT code, r²SCAN single point with band energies (16 atoms, 196 k-points, bands at 111 k-points): 17 s on 16 vCPUs (Intel Xeon).", "Our DFT code, r²SCAN single point with density of states (16 atoms, 98 k-points, 784-point k-mesh for the density of states): 18 s on 16 vCPUs (Intel Xeon).", "Our DFT code, r²SCAN+SOC single point with density of states (16 atoms, 98 k-points, 784-point k-mesh for the density of states): 70 s on 16 vCPUs (Intel Xeon).", "Together these used 1.8 vCPU-hours."]}}